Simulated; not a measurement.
{"formula": "Tl2Zr(PO4)2", "space_group": "P-3", "property": "electric field gradients and quadrupole couplings", "method": {"name": "r²SCAN", "program": "dft", "known_error": "In our tests on 74 crystals, 83 quadrupole couplings of various elements lay typically 10% from the measured ones, and within 25% four times in five, though small ones can be far off."}, "notes": ["The gradients are for atoms at rest. Vzz is the tensor's principal value of largest size. A coupling is the size of eQVzz/h, for the isotope's tabulated quadrupole moment Q (Stone, IAEA, INDC(NDS)-0833, 2021). A site's number counts its element's sites in the structure's order.", "Spin–orbit coupling is left out, which can move the gradients at and beside Tl. In our tests it moved some heavy elements' by next to nothing, and Bi's in Bi₂Se₃ by over half.", "We haven't compared a gradient at Tl with measurement, so the known error doesn't cover it.", "The remaining notes are on the crystal's structure and ground state.", "The gap in r²SCAN is typically 20 to 30% too narrow, by our tests.", "With spin–orbit coupling a gap in r²SCAN is usually too narrow, so it needn't be nearer the real one than the gap without."], "structure": {"cell": {"a": 5.23, "c": 9.323}, "sites": [["Tl", "2d", "1/3", "2/3", 0.3549], ["Zr", "1a", 0, 0, 0], ["P", "2d", "1/3", "2/3", 0.8133], ["O", "2d", "1/3", "2/3", 0.6503], ["O", "6g", 0.097, 0.3613, 0.8702]], "relaxed_in": "r²SCAN", "starting_structure": "a calculated one, made by putting other elements into a structure from the Materials Project or the Crystallography Open Database and relaxing it with the learned potential PET-OMat"}, "values": {"sites": {"Tl": {"Vzz_1e21_V_per_m2": -2.81, "asymmetry": 0.0}, "Zr": {"Vzz_1e21_V_per_m2": 0.4, "asymmetry": 0.0, "isotope": "91Zr", "quadrupole_coupling_size_MHz": 1.68, "highest_NQR_line_MHz": 0.504}, "P": {"Vzz_1e21_V_per_m2": -2.32, "asymmetry": 0.0}, "O1": {"Vzz_1e21_V_per_m2": 7.69, "asymmetry": 0.0, "Vzz_axis": "along c (towards a neighbouring P)", "isotope": "17O", "quadrupole_coupling_size_MHz": 4.76, "highest_NQR_line_MHz": 1.43}, "O2": {"Vzz_1e21_V_per_m2": 8.83, "asymmetry": 0.13, "Vzz_axis": "towards a neighbouring P", "isotope": "17O", "quadrupole_coupling_size_MHz": 5.47, "highest_NQR_line_MHz": 1.63}}}, "ground_state": {"method": "r²SCAN", "program": "dft", "energy_above_hull_meV_per_atom": 16, "magnetic_order": "none"}, "notes_on_the_results": {"notes": ["By Löwdin's projections, O1's p orbital along the axis of Vzz holds 1.55 electrons, and the two across it 1.75 each on average; O2's p orbital along the axis of Vzz holds 1.55 electrons, and the two across it 1.77 each on average. These counts move charge from anions to cations, so they compare only between sites with like neighbours, and to about 0.03 electron. In our tests such counts followed large changes of a gradient, but not always those of about 10%."]}, "run_times": {"this_property": ["r²SCAN single point with electric field gradients (13 atoms, 196 k-points): 26 s on 4 vCPUs (Intel Xeon).", "r²SCAN single point (13 atoms, 196 k-points): 35 s on 4 vCPUs (Intel Xeon).", "Together these used 4.1 vCPU-minutes."]}}